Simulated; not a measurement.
{"formula": "BaInMoF6", "space_group": "P-3", "property": "altermagnetism and spin splitting", "method": {"name": "r²SCAN+U (U = 2.7 eV on Mo)", "program": "dft", "known_error": "Its classing of a given order agreed with a second analysis for all 137 antiferromagnets in our tests, so it is as sure as the calculated order and structure."}, "notes": ["These values belong to the calculated collinear order, which may well not be the real one, and another order would have others.", "The remaining notes are on the crystal's structure and ground state.", "The gap in r²SCAN+U may be too narrow, but a U on Mo or W can also open a gap in a crystal that is really a metal.", "r²SCAN+U can choose the wrong magnetic order, or give one to a crystal that really has none."], "caution": "The crystal's structure or ground state is in some doubt; see the notes after the results.", "values": {"is_altermagnet": false, "largest_spin_moment_within_a_sphere_μB": 1.74}, "structure": {"cell": {"a": 6.639, "c": 8.344}, "sites": [["Ba", "2d", "1/3", "2/3", 0.1918], ["In", "1a", 0, 0, 0], ["In", "1b", 0, 0, 0.5], ["Mo", "2d", "1/3", "2/3", 0.749], ["F", "6g", 0.0422, 0.3982, 0.6405], ["F", "6g", 0.0895, 0.6812, 0.8955]], "relaxed_in": "r²SCAN+U (U = 2.7 eV on Mo)", "starting_structure": "a calculated one from the Alexandria database"}, "ground_state": {"method": "r²SCAN+U", "program": "dft", "energy_above_hull_meV_per_atom": 111, "magnetic_order": "antiferromagnetic", "kind_of_order_is_decided_in_this_method": false}, "notes_on_the_results": {"notes": ["In the calculated order, spins are opposed in all of the Mo–Mo pairs at 5.65 Å and in all at 5.68 Å. The real crystal's pattern can be another.", "It isn't an altermagnet, since an inversion takes one spin's atoms to the other's, which makes the two spins' bands the same at every k-point. None of the orders that were searched is one.", "The remaining notes are on the crystal's structure and ground state.", "The crystal's relaxation began in space group P-31c with 18 atoms in the primitive cell, and didn't keep that symmetry.", "The lowest calculated mixture of competing phases rests on the fitted energy of Mo, with which that metal's compounds are usually off by 0.1 eV for each of its atoms, and seldom by over 0.3. Alloys and other metal-rich compounds of Mo are left out in r²SCAN+U, and one of them might lower the mixture.", "The magnetic order is undecided, since the lowest states are too close to rank with confidence.", "The gap depends on the order: in r²SCAN+U and on the same k-points, another state, with a net moment of 3.0 μB per formula unit, has a gap that is 0.16 eV narrower."]}}